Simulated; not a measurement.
{"formula": "MoO3", "space_group": "Pc", "property": "spontaneous polarisation and its reversal", "method": {"name": "r²SCAN+rVV10, by the Berry phase along a path from a relaxed non-polar structure, at 0 K", "program": "The DFT code, with our own scripts for that structure, the path, the branch and the barrier", "known_error": "In our tests on 22 ferroelectric phases, the polarisation at 0 K was typically 28% from the one measured at finite temperature and usually too high, by half or more in all five with barriers under 5 meV per atom. At worst it was 6.6 times the measured one in SrBi₂Ta₂O₉ and 3.5 times in Sn₂P₂S₆, or 1.9 and 2.3 times other published values, which we took up only after seeing those misses. No measurement tests the barrier or the field."}, "notes": ["The polarisation by this route is the change from the reference, a non-polar structure halfway to the reversed crystal, on the one branch that the Berry phase follows over 6 points of a path from there to the crystal, which are interpolated and not relaxed. It is the charge that this route carries, and one that moves other atoms, or turns whole molecules, can give another size or the opposite sign.", "The components add as vectors along the cell's oblique axes, and so aren't projections.", "The reference was relaxed with its symmetry held, and is given with its own axes, origin and order of sites.", "The reference is the top of the path. Another route could be easier.", "Of five far references that were found, DFT was given only the two that a learned potential, PET-OMat, chose after relaxing each itself. No value here is the potential's.", "References were sought only in the crystal's primitive cell. An antipolar order that needs a larger cell wasn't tried, and could lie far lower, even below the crystal.", "The remaining notes are on the crystal's structure and ground state.", "The gap in r²SCAN+rVV10 is typically 20 to 30% too narrow, by our tests."], "caution": "Some of these results are doubtful; see the notes after them.", "structure": {"cell": {"a": 8.181, "b": 4.887, "c": 5.328, "beta": 108.12}, "sites": [["Mo", "2a", 0, 0.2286, 0], ["Mo", "2a", 0.5009, 0.2693, 0.7111], ["O", "2a", 0.1972, 0.0832, 0.0931], ["O", "2a", 0.3978, 0.507, 0.939], ["O", "2a", 0.5168, 0.0232, 1.016], ["O", "2a", 0.7051, 0.3889, 0.8134], ["O", "2a", 0.8939, 0.0226, 0.1845], ["O", "2a", 1.023, 0.4658, 0.7001]], "relaxed_in": "r²SCAN+rVV10", "starting_structure": "a calculated one from the Materials Project"}, "values": {"spontaneous_polarisation_μC_per_cm2": null, "switching_barrier_upper_bound_meV_per_atom": 50.4, "polar_well_depth_upper_bound_meV_per_atom": -38.3, "ideal_switching_field_upper_bound_MV_per_cm": 24.9, "polarisation_by_this_route_μC_per_cm2": 101, "its_components_along_the_axes_μC_per_cm2": {"a": 106, "c": 34.7}, "quanta_between_branches_μC_per_cm2": {"a": 64.7, "c": 42.2}, "shifts_along_the_polarisation_Å": {"Mo1": 0.26, "Mo2": 0.44, "O1": -0.06, "O2": 0.17, "O3": -0.09, "O4": -0.01, "O5": 0.09, "O6": -0.1}, "reference_band_gap_eV": 1.7, "reference_energy_above_the_crystal_meV_per_atom": 50.4, "reference_structure": {"space_group": "P2/c", "cell": {"a": 6.96, "b": 4.82, "c": 5.866, "beta": 107.99}, "sites": [["Mo", "4g", 0.2393, 0.2305, 0.0619], ["O", "2a", 0, 0, 0], ["O", "2f", 0.5, 0.3572, 0.25], ["O", "4g", 0.1692, 0.4657, 0.4027], ["O", "4g", 0.3234, 0.0509, 0.8573]]}}, "ground_state": {"method": "r²SCAN+rVV10", "program": "dft", "energy_above_hull_meV_per_atom": 81, "magnetic_order": "none"}, "notes_on_the_results": {"notes": ["The polarisation is given as this route's and not as the crystal's, since another route gives a different one, and might be the easier if the paths were relaxed.", "The shifts of the crystal's sites run from the reference to the crystal, and are measured from the mean of the O atoms. The largest shift in any direction is 0.58 Å, of O.", "The ideal field comes from the path's steepest slope of the energy against the polarisation, with the whole crystal turning over at once. That is 3.9 times the path's mean slope, against 1.5 in a simple double well. Much of it may therefore arise because the points between the ends aren't relaxed. Real crystals switch at far lower fields, by moving the walls between domains, if they don't break down first.", "The path has a gap at every point that was calculated.", "Another reference, in space group C2/c, lies 44.4 meV per atom above the crystal. Its unrelaxed path's barrier is 281 meV per atom. By that route the polarisation would be 22.4 μC/cm² along [−1 0 −0.49], since other atoms end in other places, and so more or less charge is carried across the crystal.", "Another reference, in space group P2_1/c, lies 38.3 meV per atom below the crystal, so the crystal is at best metastable, and its polar well's depth is negative by at least that much. Its unrelaxed path's barrier is 370 meV per atom from the crystal's side and 408 from that lower structure's. By that route the polarisation would be 87.1 μC/cm² along [−0.2 0 1], since other atoms end in other places, and so more or less charge is carried across the crystal.", "Another reference, in space group R-3c, lies 20.1 meV per atom above the crystal. It gives no polarisation, since the electrons' state and its Berry phase couldn't be followed smoothly to it.", "The search went on to far references, which take a large shear, or a shift of over 1.2 Å for some atom or 0.56 Å as a root mean square. Their paths' values are printed only for comparison, since a real crystal may well not switch by so long a route.", "A far one, in space group R-3c, lies 20.1 meV per atom above the crystal. Its unrelaxed path's barrier is 624 meV per atom, and it carries 151 μC/cm².", "A far one, in space group R-3c, lies 20.2 meV per atom above the crystal. Its unrelaxed path's barrier is 801 meV per atom, and it carries 151 μC/cm².", "The remaining notes are on the crystal's structure and ground state.", "The crystal's relaxation moved far from the starting structure.", "Started from a learned potential's guess instead, DFT relaxes the crystal into another form, with space group Pc and 12.95 Å³ per atom, which is 64 meV per atom lower.", "The crystal lies 81 meV per atom above another structure of this formula, in space group P2_1/c.", "Another structure of this formula, a measured one (COD 9014987) in space group Pnma, lies 57 meV per atom below the crystal."]}, "run_times": {"this_property": ["r²SCAN+rVV10 relaxation, 17 runs (16 atoms): from 6 s (48 k-points, 2 steps) to 23 s (105 k-points, 9 steps) on 16 vCPUs (AMD EPYC), summing to 4.0 min.", "r²SCAN+rVV10 single point, 4 runs (16 atoms, 200 k-points): 8 to 9 s each on 16 vCPUs (AMD EPYC), summing to 34 s.", "r²SCAN+rVV10 single point, 4 runs (8 atoms): from 7 s (432 k-points) to 13 s (450 k-points) on 4 vCPUs (AMD EPYC), summing to 39 s.", "r²SCAN+rVV10 single point with band energies, 5 runs: from 7 s (8 atoms, 6×6×6 k-mesh, bands at 341 k-points) to 10 s (16 atoms, 48 k-points, bands at 124 k-points) on 16 vCPUs (AMD EPYC), summing to 41 s.", "r²SCAN+rVV10 single point with band energies, 11 runs: from 7 s (8 atoms, 108 k-points, bands at 36 k-points) to 11 s (8 atoms, 6×6×6 k-mesh, bands at 163 k-points) on 4 vCPUs (AMD EPYC), summing to 99 s.", "r²SCAN+rVV10 single point with Berry-phase polarisation, 70 runs (16 atoms): from 9 s (280 k-points) to 21 s (320 k-points) on 16 vCPUs, summing to 17 min.", "The learned potential PET-OMat, screening of polarisation-switching paths (16 atoms, 5 paths): 22 s on 4 vCPUs (Intel Xeon).", "Together these used 6.2 vCPU-hours."]}}